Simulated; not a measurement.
{"formula": "CoNi4Zn3", "space_group": "P4/mmm", "property": "electric field gradients and quadrupole couplings", "method": {"name": "r²SCAN", "program": "our DFT code", "known_error": "In our tests on 74 crystals, none a known magnet or with a U, 83 quadrupole couplings lay typically 10% from the measured ones, but small ones can be far off, and in four salts with nearly degenerate d orbitals Fe's Mössbauer splittings were mostly 1.6 to 3 times too large."}, "notes": ["The gradients are for atoms at rest. Vzz is the tensor's principal value of largest size. A coupling is the size of eQVzz/h, for the isotope's tabulated quadrupole moment Q (Stone, IAEA, INDC(NDS)-0833, 2021). A site's number counts its element's sites in the structure's order.", "The gradients are those of the magnetic state, whose order, uneven filling of the orbitals or slight distortion can give a site a gradient or an asymmetry that the structure's symmetry forbids. Where it makes a site's atoms differ, the largest is given. An NQR line leaves out the hyperfine field of that order, which would split it.", "The remaining notes are on the crystal's structure and ground state.", "r²SCAN puts the magnetic metals Cr, Fe and Co too low in energy beside many of their compounds, so one that has been made can seem unstable, most of all where that element is among its competing phases.", "r²SCAN can give a metal moments that are too large, or that the real one lacks, and can choose the wrong order."], "caution": "Some of these results are doubtful; see the notes after them.", "values": {"sites": {"Co": {"Vzz_1e21_V_per_m2": 3.65, "asymmetry": 0.0, "Vzz_axis": "along c", "isotope": "59Co", "quadrupole_coupling_size_MHz": 37.0, "highest_NQR_line_MHz": 7.93}, "Ni1": {"Vzz_1e21_V_per_m2": -0.51, "asymmetry": 0.0, "isotope": "61Ni", "quadrupole_coupling_size_MHz": 2.01, "highest_NQR_line_MHz": 1.01}, "Ni2": {"Vzz_1e21_V_per_m2": 3.27, "asymmetry": 0.0, "isotope": "61Ni", "quadrupole_coupling_size_MHz": 12.8, "highest_NQR_line_MHz": 6.4}, "Zn1": {"Vzz_1e21_V_per_m2": -2.0, "asymmetry": 0.0, "isotope": "67Zn", "quadrupole_coupling_size_MHz": 5.91, "highest_NQR_line_MHz": 1.77}, "Zn2": {"Vzz_1e21_V_per_m2": -1.93, "asymmetry": 0.0, "isotope": "67Zn", "quadrupole_coupling_size_MHz": 5.71, "highest_NQR_line_MHz": 1.71}}}, "structure": {"cell": {"a": 2.603, "c": 13.41}, "sites": [["Co", "1a", 0, 0, 0], ["Ni", "2h", 0.5, 0.5, 0.1196], ["Ni", "2h", 0.5, 0.5, 0.3746], ["Zn", "1b", 0, 0, 0.5], ["Zn", "2g", 0, 0, 0.2488]], "relaxed_in": "r²SCAN", "starting_structure": "a calculated one from the Alexandria database"}, "ground_state": {"method": "r²SCAN", "program": "our DFT code", "energy_above_hull_meV_per_atom": 33, "magnetic_order": "antiferromagnetic", "kind_of_order_is_decided_in_this_method": false}, "notes_on_the_results": {"notes": ["At Co, a coarser mesh of k-points changes the gradient by 7%.", "By Löwdin's projections, Co's d orbitals hold 7.69 electrons, and dxy + dx²−y² − (dxz + dyz)/2 − dz² is +0.14, with z along the axis of Vzz. These counts move charge from anions to cations, so they compare only between sites with like neighbours, and to about 0.03 electron. A positive imbalance makes Vzz more positive, but uneven p orbitals, which aren't counted, often outweigh it.", "The gradient at Ni1 and Ni2 is less sure than the known error says. In our repeats of gradients over 0.3 × 10²¹ V/m² that passed our other checks, our DFT code's and VASP's sizes differed by over a quarter at 17 of 48 sites of Ni and 12 of 44 of Ir, against 4% of all others.", "At Ni1, Ni2, Zn1 and Zn2, a coarser mesh of k-points may change the gradient by up to a quarter, or by 0.04 × 10²¹ V/m² where it is small.", "The remaining notes are on the crystal's structure and ground state.", "The magnetic order is undecided, since the lowest states are too close to rank with confidence."]}, "run_times": {"this_property": ["Our DFT code, r²SCAN single point with electric field gradients, 2 runs (16 atoms, spin-polarised): 50 s (1,156 k-points) and 61 s (484 k-points) on 16 vCPUs (AMD EPYC).", "Our DFT code, r²SCAN single point (16 atoms, 484 k-points, spin-polarised): 44 s on 16 vCPUs (AMD EPYC).", "Together these used 41 vCPU-minutes."]}}